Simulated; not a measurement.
{"series": "Ce on Zn in Zn₂SnO₄", "what_changes": "the dopant's concentration, and with it the shape of its ordered array", "about": "These values are gathered from the members' own records, and the series may have further members that aren't given here. A pair of members is compared in the methods that have both. The methods disagree on it if two put it in opposite orders, each by more than any stated margin, and it's otherwise too close to tell if one is within that margin. Signs are counted likewise. A percentage is null where the mean size is within the margin. Agreement between methods doesn't show that they're right.", "quantities": [{"quantity": "free electrons for each dopant, with holes negative", "methods_and_checks": ["Plane-wave PAW calculations in VASP 6.6.1 (our patched build) of ordered supercells with the undoped lattice, on r²SCAN's structures (with rVV10 in a layered host), with no spin–orbit coupling. Our own script unfolds their bands onto the host's."], "members": [{"member": "3.12% of the Zn sites (7.7×10²⁰ cm⁻³)", "note": "It takes the site Zn 4c, beside 4 O. The run for its stress leaves a force of 0.17 eV/Å, so its structure is uncertain. That run and the bands' may have filled the dopant's orbitals otherwise than the relaxation, so its strain and levels are uncertain too. In r²SCAN, TASK and LAK it has a moment. In r²SCAN, TASK and LAK its effect on the Fermi level is uncertain.", "r²SCAN": 1.0, "TASK": 1.0, "LAK": 1.0}, {"member": "6.25% of the Zn sites (1.5×10²¹ cm⁻³)", "note": "It takes the site Zn 4c, beside 4 O. In HSE06, r²SCAN, TASK and LAK it has a moment.", "HSE06": 1.0, "r²SCAN": 1.0, "TASK": 1.0, "LAK": 1.0}, {"member": "12.5% of the Zn sites (3.1×10²¹ cm⁻³)", "note": "It takes the site Zn 4c, beside 4 O. In HSE06, r²SCAN, TASK and LAK it has a moment. In LAK it mixes so much with the band that its mass is rough.", "HSE06": 1.0, "r²SCAN": 1.0, "TASK": 1.0, "LAK": 1.0}], "agreement": {"margin": 0.15, "all methods": {"on_each_member's_sign": {"agree": 3, "disagree": 0}, "on_each_pair's_order": {"agree": 0, "disagree": 0, "too_close_to_tell": 3}}, "TASK against r²SCAN": {"on_each_member's_sign": {"agree": 3, "disagree": 0}, "on_each_pair's_order": {"agree": 0, "disagree": 0, "too_close_to_tell": 3}, "mean_difference": 0.0, "mean_absolute_difference_as_percent_of_the_mean_size": 0.0, "mean_absolute_difference_in_changes_between_members_as_percent_of_their_mean_size": null}, "LAK against r²SCAN": {"on_each_member's_sign": {"agree": 3, "disagree": 0}, "on_each_pair's_order": {"agree": 0, "disagree": 0, "too_close_to_tell": 3}, "mean_difference": 0.0, "mean_absolute_difference_as_percent_of_the_mean_size": 0.0, "mean_absolute_difference_in_changes_between_members_as_percent_of_their_mean_size": null}, "HSE06 against r²SCAN": {"on_each_member's_sign": {"agree": 2, "disagree": 0}, "on_each_pair's_order": {"agree": 0, "disagree": 0, "too_close_to_tell": 1}, "mean_difference": 0.0, "mean_absolute_difference_as_percent_of_the_mean_size": 0.0, "mean_absolute_difference_in_changes_between_members_as_percent_of_their_mean_size": null}}}, {"quantity": "the change in the gap between the host's band edges, at the undoped lattice, in eV", "methods_and_checks": ["Plane-wave PAW calculations in VASP 6.6.1 (our patched build) of ordered supercells with the undoped lattice, on r²SCAN's structures (with rVV10 in a layered host), with no spin–orbit coupling. Our own script unfolds their bands onto the host's. None of these functionals has the carriers' dynamical screening, which narrows a real doped crystal's gap, and only the hybrid has part of their exchange. The gap's narrowing by carriers missed our check: for Si in β-Ga₂O₃ and Zn in GaAs, HSE06 gave only about 12% of that inferred from measurements, and the meta-GGAs about 5%. It missed our check on the differences between one host's dopants. The array's shape matters. For 147 dopants in two shapes of cell, scaled to one concentration, r²SCAN's change of gap differed by a median of 0.012 eV (28% of it), and for one in ten by over 0.04 eV, or more than its own size. The edges are the host's own, at 0.56 of the way from Γ to Z and at Γ, and each is the mean of any states that the dopant splits, at one k-point of the cell. Its own states, a split-off one or another valley may lie further into the gap."], "members": [{"member": "3.12% of the Zn sites (7.7×10²⁰ cm⁻³)", "note": "It takes the site Zn 4c, beside 4 O. The run for its stress leaves a force of 0.17 eV/Å, so its structure is uncertain. That run and the bands' may have filled the dopant's orbitals otherwise than the relaxation, so its strain and levels are uncertain too. In r²SCAN, TASK and LAK it has a moment. In r²SCAN, TASK and LAK its effect on the Fermi level is uncertain.", "r²SCAN": 0.072, "TASK": 0.052, "LAK": 0.08}, {"member": "6.25% of the Zn sites (1.5×10²¹ cm⁻³)", "note": "It takes the site Zn 4c, beside 4 O. In HSE06, r²SCAN, TASK and LAK it has a moment.", "HSE06": 0.003, "r²SCAN": 0.149, "TASK": 0.11, "LAK": 0.161}, {"member": "12.5% of the Zn sites (3.1×10²¹ cm⁻³)", "note": "It takes the site Zn 4c, beside 4 O. In HSE06, r²SCAN, TASK and LAK it has a moment. In LAK it mixes so much with the band that its mass is rough.", "HSE06": -0.088, "r²SCAN": 0.177, "TASK": 0.096, "LAK": 0.197}], "agreement": {"margin": 0.01, "all methods": {"on_each_member's_sign": {"agree": 1, "disagree": 1, "too_close_to_tell": 1}, "on_each_pair's_order": {"agree": 2, "disagree": 1}}, "TASK against r²SCAN": {"on_each_member's_sign": {"agree": 3, "disagree": 0}, "on_each_pair's_order": {"agree": 2, "disagree": 1}, "mean_difference": -0.0467, "mean_absolute_difference_as_percent_of_the_mean_size": 35.2, "mean_absolute_difference_in_changes_between_members_as_percent_of_their_mean_size": 58.1}, "LAK against r²SCAN": {"on_each_member's_sign": {"agree": 3, "disagree": 0}, "on_each_pair's_order": {"agree": 3, "disagree": 0}, "mean_difference": 0.0133, "mean_absolute_difference_as_percent_of_the_mean_size": 10.1, "mean_absolute_difference_in_changes_between_members_as_percent_of_their_mean_size": 11.4}, "HSE06 against r²SCAN": {"on_each_member's_sign": {"agree": 0, "disagree": 1, "too_close_to_tell": 1}, "on_each_pair's_order": {"agree": 0, "disagree": 1}, "mean_difference": -0.206, "mean_absolute_difference_as_percent_of_the_mean_size": 126.1, "mean_absolute_difference_in_changes_between_members_as_percent_of_their_mean_size": 425.0}}}, {"quantity": "the change in the gap once the lattice is free, in eV", "methods_and_checks": ["Plane-wave PAW calculations in VASP 6.6.1 (our patched build) of ordered supercells with the undoped lattice, on r²SCAN's structures (with rVV10 in a layered host), with no spin–orbit coupling. Our own script unfolds their bands onto the host's. None of these functionals has the carriers' dynamical screening, which narrows a real doped crystal's gap, and only the hybrid has part of their exchange. The gap's narrowing by carriers missed our check: for Si in β-Ga₂O₃ and Zn in GaAs, HSE06 gave only about 12% of that inferred from measurements, and the meta-GGAs about 5%. It missed our check on the differences between one host's dopants. The array's shape matters. For 147 dopants in two shapes of cell, scaled to one concentration, r²SCAN's change of gap differed by a median of 0.012 eV (28% of it), and for one in ten by over 0.04 eV, or more than its own size. The edges are the host's own, at 0.56 of the way from Γ to Z and at Γ, and each is the mean of any states that the dopant splits, at one k-point of the cell. Its own states, a split-off one or another valley may lie further into the gap. To that is added the undoped host's change of gap, in r²SCAN, under the strain that would free the doped cell."], "members": [{"member": "3.12% of the Zn sites (7.7×10²⁰ cm⁻³)", "note": "It takes the site Zn 4c, beside 4 O. The run for its stress leaves a force of 0.17 eV/Å, so its structure is uncertain. That run and the bands' may have filled the dopant's orbitals otherwise than the relaxation, so its strain and levels are uncertain too. In r²SCAN, TASK and LAK it has a moment. In r²SCAN, TASK and LAK its effect on the Fermi level is uncertain.", "r²SCAN": 0.005, "TASK": -0.015, "LAK": 0.013}, {"member": "6.25% of the Zn sites (1.5×10²¹ cm⁻³)", "note": "It takes the site Zn 4c, beside 4 O. In HSE06, r²SCAN, TASK and LAK it has a moment.", "HSE06": -0.13, "r²SCAN": 0.016, "TASK": -0.023, "LAK": 0.028}, {"member": "12.5% of the Zn sites (3.1×10²¹ cm⁻³)", "note": "It takes the site Zn 4c, beside 4 O. In HSE06, r²SCAN, TASK and LAK it has a moment. In LAK it mixes so much with the band that its mass is rough.", "HSE06": -0.36, "r²SCAN": -0.095, "TASK": -0.175, "LAK": -0.074}], "agreement": {"margin": 0.01, "all methods": {"on_each_member's_sign": {"agree": 1, "disagree": 2}, "on_each_pair's_order": {"agree": 2, "disagree": 0, "too_close_to_tell": 1}}, "TASK against r²SCAN": {"on_each_member's_sign": {"agree": 1, "disagree": 1, "too_close_to_tell": 1}, "on_each_pair's_order": {"agree": 2, "disagree": 0, "too_close_to_tell": 1}, "mean_difference": -0.0463, "mean_absolute_difference_as_percent_of_the_mean_size": 119.8, "mean_absolute_difference_in_changes_between_members_as_percent_of_their_mean_size": 54.1}, "LAK against r²SCAN": {"on_each_member's_sign": {"agree": 2, "disagree": 0, "too_close_to_tell": 1}, "on_each_pair's_order": {"agree": 3, "disagree": 0}, "mean_difference": 0.0137, "mean_absolute_difference_as_percent_of_the_mean_size": 35.3, "mean_absolute_difference_in_changes_between_members_as_percent_of_their_mean_size": 11.7}, "HSE06 against r²SCAN": {"on_each_member's_sign": {"agree": 1, "disagree": 1}, "on_each_pair's_order": {"agree": 1, "disagree": 0}, "mean_difference": -0.206, "mean_absolute_difference_as_percent_of_the_mean_size": 370.3, "mean_absolute_difference_in_changes_between_members_as_percent_of_their_mean_size": 107.2}}}, {"quantity": "the Fermi level's depth into the conduction band, in eV", "methods_and_checks": ["Plane-wave PAW calculations in VASP 6.6.1 (our patched build) of ordered supercells with the undoped lattice, on r²SCAN's structures (with rVV10 in a layered host), with no spin–orbit coupling. Our own script unfolds their bands onto the host's. The rise of the absorption edge, or of the Fermi level over the valence edge, missed our check: for 10 donors in oxides and GaN, HSE06's was always above the measured one, by a median of 0.24 eV, or 82%, and the meta-GGAs' by 0.23 to 0.29 eV. It had the right order in 39 of the 41 pairs of one lab's samples that differ by over 0.05 eV. Between two shapes of cell, for 120 donors and acceptors in r²SCAN, the dopant's effect on the Fermi level differed by a median of 0.006 eV (2% of its depth), and for one in ten by over 0.04 eV (9%). Its effect on the mass differed by under 4% of the mass for nine in ten."], "members": [{"member": "3.12% of the Zn sites (7.7×10²⁰ cm⁻³)", "note": "It takes the site Zn 4c, beside 4 O. The run for its stress leaves a force of 0.17 eV/Å, so its structure is uncertain. That run and the bands' may have filled the dopant's orbitals otherwise than the relaxation, so its strain and levels are uncertain too. In r²SCAN, TASK and LAK it has a moment. In r²SCAN, TASK and LAK its effect on the Fermi level is uncertain.", "r²SCAN": 0.937, "TASK": 0.864, "LAK": 0.917}, {"member": "6.25% of the Zn sites (1.5×10²¹ cm⁻³)", "note": "It takes the site Zn 4c, beside 4 O. In HSE06, r²SCAN, TASK and LAK it has a moment.", "HSE06": 1.375, "r²SCAN": 1.308, "TASK": 1.222, "LAK": 1.287}, {"member": "12.5% of the Zn sites (3.1×10²¹ cm⁻³)", "note": "It takes the site Zn 4c, beside 4 O. In HSE06, r²SCAN, TASK and LAK it has a moment. In LAK it mixes so much with the band that its mass is rough.", "HSE06": 1.941, "r²SCAN": 1.783, "TASK": 1.69, "LAK": 1.762}], "agreement": {"margin": 0.03, "all methods": {"on_each_member's_sign": {"agree": 3, "disagree": 0}, "on_each_pair's_order": {"agree": 3, "disagree": 0}}, "TASK against r²SCAN": {"on_each_member's_sign": {"agree": 3, "disagree": 0}, "on_each_pair's_order": {"agree": 3, "disagree": 0}, "mean_difference": -0.084, "mean_absolute_difference_as_percent_of_the_mean_size": 6.3, "mean_absolute_difference_in_changes_between_members_as_percent_of_their_mean_size": 2.4}, "LAK against r²SCAN": {"on_each_member's_sign": {"agree": 3, "disagree": 0}, "on_each_pair's_order": {"agree": 3, "disagree": 0}, "mean_difference": -0.0207, "mean_absolute_difference_as_percent_of_the_mean_size": 1.5, "mean_absolute_difference_in_changes_between_members_as_percent_of_their_mean_size": 0.1}, "HSE06 against r²SCAN": {"on_each_member's_sign": {"agree": 2, "disagree": 0}, "on_each_pair's_order": {"agree": 1, "disagree": 0}, "mean_difference": 0.113, "mean_absolute_difference_as_percent_of_the_mean_size": 7.3, "mean_absolute_difference_in_changes_between_members_as_percent_of_their_mean_size": 19.2}}}, {"quantity": "the electrons' optical mass, in free electron masses", "methods_and_checks": ["Plane-wave PAW calculations in VASP 6.6.1 (our patched build) of ordered supercells with the undoped lattice, on r²SCAN's structures (with rVV10 in a layered host), with no spin–orbit coupling. Our own script unfolds their bands onto the host's. The masses missed our check against measured plasma energies: for 10 pairs of host and dopant, HSE06's median error was 32%, and the meta-GGAs' 19 to 34%. In HSE06, Mo in In₂O₃ got no mass, and counts as a miss. P in Ge was within 1%, Sn in In₂O₃ about 10% too light, C in GaAs 45% too heavy, and Nb in SrTiO₃ 65% too light. Two labs' masses for Al in ZnO themselves differ by a factor of 1.8. Between two shapes of cell, for 120 donors and acceptors in r²SCAN, the dopant's effect on the Fermi level differed by a median of 0.006 eV (2% of its depth), and for one in ten by over 0.04 eV (9%). Its effect on the mass differed by under 4% of the mass for nine in ten."], "members": [{"member": "3.12% of the Zn sites (7.7×10²⁰ cm⁻³)", "note": "It takes the site Zn 4c, beside 4 O. The run for its stress leaves a force of 0.17 eV/Å, so its structure is uncertain. That run and the bands' may have filled the dopant's orbitals otherwise than the relaxation, so its strain and levels are uncertain too. In r²SCAN, TASK and LAK it has a moment. In r²SCAN, TASK and LAK its effect on the Fermi level is uncertain.", "r²SCAN": 0.407, "TASK": 0.424, "LAK": 0.407}, {"member": "6.25% of the Zn sites (1.5×10²¹ cm⁻³)", "note": "It takes the site Zn 4c, beside 4 O. In HSE06, r²SCAN, TASK and LAK it has a moment.", "HSE06": 0.441, "r²SCAN": 0.479, "TASK": 0.497, "LAK": 0.479}, {"member": "12.5% of the Zn sites (3.1×10²¹ cm⁻³)", "note": "It takes the site Zn 4c, beside 4 O. In HSE06, r²SCAN, TASK and LAK it has a moment. In LAK it mixes so much with the band that its mass is rough.", "HSE06": 0.531, "r²SCAN": 0.603, "TASK": 0.634, "LAK": 0.6}], "agreement": {"margin": 0.04, "all methods": {"on_each_member's_sign": {"agree": 3, "disagree": 0}, "on_each_pair's_order": {"agree": 3, "disagree": 0}}, "TASK against r²SCAN": {"on_each_member's_sign": {"agree": 3, "disagree": 0}, "on_each_pair's_order": {"agree": 3, "disagree": 0}, "mean_difference": 0.022, "mean_absolute_difference_as_percent_of_the_mean_size": 4.4, "mean_absolute_difference_in_changes_between_members_as_percent_of_their_mean_size": 7.1}, "LAK against r²SCAN": {"on_each_member's_sign": {"agree": 3, "disagree": 0}, "on_each_pair's_order": {"agree": 3, "disagree": 0}, "mean_difference": -0.001, "mean_absolute_difference_as_percent_of_the_mean_size": 0.2, "mean_absolute_difference_in_changes_between_members_as_percent_of_their_mean_size": 1.5}, "HSE06 against r²SCAN": {"on_each_member's_sign": {"agree": 2, "disagree": 0}, "on_each_pair's_order": {"agree": 1, "disagree": 0}, "mean_difference": -0.055, "mean_absolute_difference_as_percent_of_the_mean_size": 10.2, "mean_absolute_difference_in_changes_between_members_as_percent_of_their_mean_size": 27.4}}}, {"quantity": "the electrons' optical mass over that of the undoped host's rigid bands with as many, less one, in %", "methods_and_checks": ["Plane-wave PAW calculations in VASP 6.6.1 (our patched build) of ordered supercells with the undoped lattice, on r²SCAN's structures (with rVV10 in a layered host), with no spin–orbit coupling. Our own script unfolds their bands onto the host's. Between two shapes of cell, for 120 donors and acceptors in r²SCAN, the dopant's effect on the Fermi level differed by a median of 0.006 eV (2% of its depth), and for one in ten by over 0.04 eV (9%). Its effect on the mass differed by under 4% of the mass for nine in ten."], "members": [{"member": "3.12% of the Zn sites (7.7×10²⁰ cm⁻³)", "note": "It takes the site Zn 4c, beside 4 O. The run for its stress leaves a force of 0.17 eV/Å, so its structure is uncertain. That run and the bands' may have filled the dopant's orbitals otherwise than the relaxation, so its strain and levels are uncertain too. In r²SCAN, TASK and LAK it has a moment. In r²SCAN, TASK and LAK its effect on the Fermi level is uncertain.", "r²SCAN": 2.0, "TASK": 2.0, "LAK": 2.0}, {"member": "6.25% of the Zn sites (1.5×10²¹ cm⁻³)", "note": "It takes the site Zn 4c, beside 4 O. In HSE06, r²SCAN, TASK and LAK it has a moment.", "HSE06": -2.0, "r²SCAN": 3.0, "TASK": 3.0, "LAK": 3.0}, {"member": "12.5% of the Zn sites (3.1×10²¹ cm⁻³)", "note": "It takes the site Zn 4c, beside 4 O. In HSE06, r²SCAN, TASK and LAK it has a moment. In LAK it mixes so much with the band that its mass is rough.", "HSE06": -5.0, "r²SCAN": 3.0, "TASK": 4.0, "LAK": 6.0}], "agreement": {"margin": 8.0, "all methods": {"on_each_member's_sign": {"agree": 0, "disagree": 0, "too_close_to_tell": 3}, "on_each_pair's_order": {"agree": 0, "disagree": 0, "too_close_to_tell": 3}}, "TASK against r²SCAN": {"on_each_member's_sign": {"agree": 0, "disagree": 0, "too_close_to_tell": 3}, "on_each_pair's_order": {"agree": 0, "disagree": 0, "too_close_to_tell": 3}, "mean_difference": 0.333, "mean_absolute_difference_as_percent_of_the_mean_size": null, "mean_absolute_difference_in_changes_between_members_as_percent_of_their_mean_size": null}, "LAK against r²SCAN": {"on_each_member's_sign": {"agree": 0, "disagree": 0, "too_close_to_tell": 3}, "on_each_pair's_order": {"agree": 0, "disagree": 0, "too_close_to_tell": 3}, "mean_difference": 1.0, "mean_absolute_difference_as_percent_of_the_mean_size": null, "mean_absolute_difference_in_changes_between_members_as_percent_of_their_mean_size": null}, "HSE06 against r²SCAN": {"on_each_member's_sign": {"agree": 0, "disagree": 0, "too_close_to_tell": 2}, "on_each_pair's_order": {"agree": 0, "disagree": 0, "too_close_to_tell": 1}, "mean_difference": -6.5, "mean_absolute_difference_as_percent_of_the_mean_size": null, "mean_absolute_difference_in_changes_between_members_as_percent_of_their_mean_size": null}}}, {"quantity": "the rise of the vertical absorption edge with electrons, at the undoped lattice, in eV", "methods_and_checks": ["Plane-wave PAW calculations in VASP 6.6.1 (our patched build) of ordered supercells with the undoped lattice, on r²SCAN's structures (with rVV10 in a layered host), with no spin–orbit coupling. Our own script unfolds their bands onto the host's. None of these functionals has the carriers' dynamical screening, which narrows a real doped crystal's gap, and only the hybrid has part of their exchange. The rise of the absorption edge, or of the Fermi level over the valence edge, missed our check: for 10 donors in oxides and GaN, HSE06's was always above the measured one, by a median of 0.24 eV, or 82%, and the meta-GGAs' by 0.23 to 0.29 eV. It had the right order in 39 of the 41 pairs of one lab's samples that differ by over 0.05 eV."], "members": [{"member": "3.12% of the Zn sites (7.7×10²⁰ cm⁻³)", "note": "It takes the site Zn 4c, beside 4 O. The run for its stress leaves a force of 0.17 eV/Å, so its structure is uncertain. That run and the bands' may have filled the dopant's orbitals otherwise than the relaxation, so its strain and levels are uncertain too. In r²SCAN, TASK and LAK it has a moment. In r²SCAN, TASK and LAK its effect on the Fermi level is uncertain.", "r²SCAN": 1.002, "TASK": 0.906, "LAK": 0.99}, {"member": "6.25% of the Zn sites (1.5×10²¹ cm⁻³)", "note": "It takes the site Zn 4c, beside 4 O. In HSE06, r²SCAN, TASK and LAK it has a moment.", "HSE06": 1.374, "r²SCAN": 1.451, "TASK": 1.323, "LAK": 1.442}, {"member": "12.5% of the Zn sites (3.1×10²¹ cm⁻³)", "note": "It takes the site Zn 4c, beside 4 O. In HSE06, r²SCAN, TASK and LAK it has a moment. In LAK it mixes so much with the band that its mass is rough.", "HSE06": 1.848, "r²SCAN": 1.952, "TASK": 1.776, "LAK": 1.954}], "agreement": {"margin": 0.03, "all methods": {"on_each_member's_sign": {"agree": 3, "disagree": 0}, "on_each_pair's_order": {"agree": 3, "disagree": 0}}, "TASK against r²SCAN": {"on_each_member's_sign": {"agree": 3, "disagree": 0}, "on_each_pair's_order": {"agree": 3, "disagree": 0}, "mean_difference": -0.133, "mean_absolute_difference_as_percent_of_the_mean_size": 9.1, "mean_absolute_difference_in_changes_between_members_as_percent_of_their_mean_size": 8.4}, "LAK against r²SCAN": {"on_each_member's_sign": {"agree": 3, "disagree": 0}, "on_each_pair's_order": {"agree": 3, "disagree": 0}, "mean_difference": -0.00633, "mean_absolute_difference_as_percent_of_the_mean_size": 0.5, "mean_absolute_difference_in_changes_between_members_as_percent_of_their_mean_size": 1.5}, "HSE06 against r²SCAN": {"on_each_member's_sign": {"agree": 2, "disagree": 0}, "on_each_pair's_order": {"agree": 1, "disagree": 0}, "mean_difference": -0.0905, "mean_absolute_difference_as_percent_of_the_mean_size": 5.3, "mean_absolute_difference_in_changes_between_members_as_percent_of_their_mean_size": 5.4}}}, {"quantity": "the lattice's mean linear strain over the dopants' density, in Å³", "methods_and_checks": ["r²SCAN in VASP 6.6.1 (our patched build): the stress of an ordered supercell, relaxed at the undoped lattice, over the host's stiffness. Against measured lattices, for 17 dopants in Si, Ge, diamond, GaAs, GaSb and two oxides, the median error in the strain over the dopants' density was 0.25 Å³, or 9%, with every sign right, which passed our check. In those oxides, Nb's in SrTiO₃ was 1% too large, and Sn's in In₂O₃ 37% too small. It has no layered host."], "members": [{"member": "3.12% of the Zn sites (7.7×10²⁰ cm⁻³)", "note": "It takes the site Zn 4c, beside 4 O. The run for its stress leaves a force of 0.17 eV/Å, so its structure is uncertain. That run and the bands' may have filled the dopant's orbitals otherwise than the relaxation, so its strain and levels are uncertain too. In r²SCAN, TASK and LAK it has a moment. In r²SCAN, TASK and LAK its effect on the Fermi level is uncertain.", "r²SCAN": 6.92}, {"member": "6.25% of the Zn sites (1.5×10²¹ cm⁻³)", "note": "It takes the site Zn 4c, beside 4 O. In HSE06, r²SCAN, TASK and LAK it has a moment.", "r²SCAN": 6.82}, {"member": "12.5% of the Zn sites (3.1×10²¹ cm⁻³)", "note": "It takes the site Zn 4c, beside 4 O. In HSE06, r²SCAN, TASK and LAK it has a moment. In LAK it mixes so much with the band that its mass is rough.", "r²SCAN": 6.96}]}]}